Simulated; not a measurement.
{"formula": "BaV10O15", "space_group": "Cmce", "property": "a calculation that gave no result", "of": {"calculation": "a core-hole calculation", "settings": {"element": "V", "functional": "hse06"}}, "method": {"name": "a core-hole calculation in HSE06, for the crystal as relaxed in r²SCAN+U (U = 1 eV on V)", "program": "dft"}, "notes": ["The remaining notes are on the crystal's structure and ground state.", "In our tests on oxides, the gap in r²SCAN with a U missed measured ones by 0.5 eV on average, and was about as often too wide as too narrow.", "r²SCAN+U can choose the wrong magnetic order, or give one to a crystal that really has none."], "caution": "The crystal's structure or ground state is in some doubt; see the notes after the results.", "structure": {"cell": {"a": 11.58, "b": 10.174, "c": 9.547}, "sites": [["Ba", "4a", 0, 0, 0], ["V", "8f", 0, 0.1773, 0.3687], ["V", "16g", 0.1248, 0.0861, 0.6416], ["V", "16g", 0.2442, 0.166, 0.1186], ["O", "4b", 0.5, 0, 0], ["O", "8d", 0.2601, 0, 0], ["O", "8e", 0.25, 0.3223, 0.25], ["O", "8f", 0, 0.1573, 0.7542], ["O", "16g", 0.123, 0.2381, 0.5032], ["O", "16g", 0.1258, 0.0866, 0.2578]], "relaxed_in": "r²SCAN+U (U = 1 eV on V)", "starting_structure": "a measured one from the Crystallography Open Database"}, "ground_state": {"method": "r²SCAN+U", "program": "dft", "energy_above_hull_meV_per_atom": 0, "magnetic_order": "antiferromagnetic", "kind_of_order_is_decided_in_this_method": false}, "notes_on_the_results": {"notes": ["The supercell needed more memory than a run is given here.", "The remaining notes are on the crystal's structure and ground state.", "The magnetic order is undecided, since the lowest states are too close to rank with confidence.", "In its magnetic order, a distortion strains the crystal by up to 0.3% and shifts atoms by up to 0.01 Å, which is averaged out in the structure that is given."]}, "run_times": {"this_calculation": ["HSE06 single point (52 atoms, 16 k-points, spin-polarised): 93 min on 16 vCPUs (AMD EPYC).", "PBEsol+U DFPT permittivity and Born charges with their ground state (52 atoms, 60 k-points, 96-point k-mesh for the field's response in a reduced basis, spin-polarised): 43 min on 32 vCPUs (Intel Xeon).", "pydefect, image-charge correction: 2 s on 4 vCPUs (AMD EPYC).", "HSE06 ΔSCF core-level binding energy from a ground state and a core-hole run, out of memory (104 atoms, 8 k-points, spin-polarised): 61 s on 32 vCPUs (AMD EPYC).", "Together these used 48 vCPU-hours."]}}